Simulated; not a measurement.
{"formula": "CeSi", "space_group": "Pnma", "property": "magnetic moments under pressure", "method": {"name": "r²SCAN, from cells of slightly less and more volume with the shape and atoms relaxed, at 0 K", "program": "dft", "known_error": "In our tests of r²SCAN on three strongly magnetic metals, the net moment's fall with pressure was within 12% of the measured one in two of them, but three times too small in YFe₂, and in 29 crystals whose d ln m/d ln V was 1 or more, another meta-GGA found no magnetic order in half, and typically differed by a factor of two in the rest."}, "notes": ["The remaining notes are on the crystal's structure and ground state.", "A real form can lie above another if it is made at high pressure or temperature. DFT can also misrank two forms, as r²SCAN puts rutile above anatase, and hcp Co above bcc.", "r²SCAN leaves the 4f electron of trivalent Ce at the Fermi level, which can make an insulator a metal. A partly filled 4f shell has several states in r²SCAN, and a calculation can end in one that is up to 0.1 eV per atom above the lowest.", "r²SCAN can give a metal moments that are too large, or that the real one lacks, and can choose the wrong order."], "caution": "Some of these results are doubtful; see the notes after them.", "values": {"log_moment_slope_with_log_volume": 1.42, "hydrostatic_bulk_modulus_GPa": 63.7}, "structure": {"cell": {"a": 8.281, "b": 3.962, "c": 5.962}, "sites": [["Ce", "4c", 0.1795, 0.25, 0.1147], ["Si", "4c", 0.0334, 0.25, 0.6149]], "relaxed_in": "r²SCAN", "starting_structure": "a measured one from the Crystallography Open Database"}, "ground_state": {"method": "r²SCAN", "program": "dft", "energy_above_hull_meV_per_atom": 11, "magnetic_order": "ferromagnetic", "kind_of_order_is_decided_in_this_method": false}, "notes_on_the_results": {"notes": ["With 2% less and more volume (steps of 0.02 in ln V), and the shape and atoms relaxed, in the same magnetic order, the pressure changes by +1.31 and −1.24 GPa, which is a bulk modulus of 63.7 GPa. Each 1% of volume changes a by 0.33%, b by 0.35% and c by 0.32%.", "The integral of the spin density's size, which is 0.75 μB per atom, changes by −2.93% when squeezed and by +2.75% when stretched, so d ln m/d ln V is 1.42. The net moment changes by −0.042 and +0.040 μB per formula unit.", "Its elastic constants didn't settle whether the structure is mechanically stable, and these results are for it with its symmetry kept.", "The remaining notes are on the crystal's structure and ground state.", "The crystal lies 11 meV per atom above another structure of this formula, one built by analogy with a form of LaSi, in space group Cmcm.", "The magnetic order is undecided, since the lowest states are too close to rank with confidence."]}, "run_times": {"this_property": ["r²SCAN relaxation in a fixed cell, 6 runs (8 atoms, 432 k-points, spin-polarised): from 1.7 min (1 step) to 9.1 min (4 steps) on 16 vCPUs (AMD EPYC), summing to 35 min.", "r²SCAN relaxation in a fixed cell, with its SCF unconverged, 3 runs (8 atoms, 432 k-points, spin-polarised): 89 s to 1.8 min each on 16 vCPUs (AMD EPYC), summing to 4.9 min.", "Together these used 11 vCPU-hours."]}}